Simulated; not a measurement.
{"formula": "Ni5Pt2", "space_group": "C2/m", "property": "magnetic moments under pressure", "method": {"name": "r²SCAN, from cells of slightly less and more volume with the shape and atoms relaxed, at 0 K", "program": "dft", "known_error": "In our tests of r²SCAN on three strongly magnetic metals, the net moment's fall with pressure was within 12% of the measured one in two of them, but three times too small in YFe₂, and in 29 crystals whose d ln m/d ln V was 1 or more, another meta-GGA found no magnetic order in half, and typically differed by a factor of two in the rest."}, "notes": ["The values leave out spin–orbit coupling.", "The remaining notes are on the crystal's structure and ground state.", "r²SCAN can give a metal moments that are too large, or that the real one lacks, and can choose the wrong order."], "values": {"log_moment_slope_with_log_volume": 0.7, "hydrostatic_bulk_modulus_GPa": 225}, "structure": {"cell": {"a": 8.062, "b": 3.677, "c": 5.762, "beta": 98.7}, "sites": [["Ni", "2a", 0, 0, 0], ["Ni", "4i", 0.1366, 0, 0.4285], ["Ni", "4i", 0.4279, 0, 0.298], ["Pt", "4i", 0.2893, 0, 0.8452]], "relaxed_in": "r²SCAN", "starting_structure": "a calculated one from the Alexandria database"}, "ground_state": {"method": "r²SCAN", "program": "dft", "energy_above_hull_meV_per_atom": 17, "magnetic_order": "ferromagnetic"}, "notes_on_the_results": {"notes": ["With 2% less and more volume (steps of 0.02 in ln V), and the shape and atoms relaxed, in the same magnetic order, the pressure changes by +4.75 and −4.26 GPa, which is a bulk modulus of 225 GPa. Each 1% of volume changes a by 0.36%, b by 0.30% and c by 0.33%, and the angles too.", "The integral of the spin density's size, which is 0.80 μB per atom, changes by −1.42% when squeezed and by +1.40% when stretched, so d ln m/d ln V is 0.70. The net moment changes by −0.051 and +0.050 μB per formula unit."]}, "run_times": {"this_property": ["r²SCAN relaxation in a fixed cell, 9 runs (7 atoms, 1,200 k-points, spin-polarised): from 42 s (3 steps) to 1.8 min (4 steps) on 16 vCPUs (AMD EPYC), summing to 10 min."]}}